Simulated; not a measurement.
{"formula": "La2Rh3ZnGe4", "space_group": "P-4m2", "property": "orbital make-up of the electronic states", "method": {"name": "r²SCAN, with Löwdin's projections of the states", "program": "our DFT code", "known_error": "In our tests on 61 crystals, our DFT code and VASP agreed within 0.05 eV on a centre and 1 point on a share nine times in ten, but another choice of orbitals often changes a share by 10 to 60% of itself, and typically moves a centre by 0.1 eV, or by 0.3 for an early metal's d and 0.7 for a metal's p."}, "notes": ["Our DFT code projects the states on free atoms' orbitals, made orthogonal by Löwdin's method, and our own script averages over energy, so counts and shares are approximate.", "A shell's centre is the mean energy of the middle 80% of its filled states, over all its element's atoms, and its marks are the means around their 10% and 90% points. Its count includes its share of the bonds, so a formally empty shell has one too.", "In our tests against measurement (in arXiv:1505.05245 and arXiv:2007.11150), r²SCAN put the d states of Zn and Cd 1.6 to 3.2 eV too high.", "Energies are from the Fermi level, and states are counted down to −12 eV, or −17 for La 5d, Zn 3d, Ge 4s and Ge 4p. A shell may have gaps between its marks, so its centre is a mean and needn't be a level. Weight in a distant band can pull a mark far out, and the centre too.", "Densities of states are of both spins, and are converged to about 5%, except beside narrow peaks and in dips. Those at the Fermi level are averaged over about 0.1 eV, so beside a steep edge they take in its tail.", "The rest of the states lies in shells that aren't named, such as most elements' outer s, or in no orbital, as between the atoms. Most metals' empty p shells aren't projected on, so their neighbours' counts and shares take in part of that weight.", "The d shell of La is wide enough to take in part of the neighbours' states, so its weight in the filled states and at the Fermi level can be too high.", "The f shell of La is empty in the free atom, so its count is mixed in from other states, and its weight in the filled states and at the Fermi level depends much on the projection."], "values": {"filled_shells": {"La 5d": {"electrons_per_atom": 2.2, "centre_eV": -2.54, "lower_mark_eV": -8.1, "upper_mark_eV": -0.3}, "La 4f": {"electrons_per_atom": 0.2, "centre_eV": -1.72, "lower_mark_eV": -5.1, "upper_mark_eV": -0.2}, "Rh 4d": {"electrons_per_atom": 8.4, "centre_eV": -2.52, "lower_mark_eV": -4.5, "upper_mark_eV": -0.9}, "Zn 3d": {"electrons_per_atom": 9.9, "centre_eV": -7.52, "lower_mark_eV": -7.8, "upper_mark_eV": -7.2}, "Ge 4s": {"electrons_per_atom": 1.4, "centre_eV": -8.93, "lower_mark_eV": -10.3, "upper_mark_eV": -4.3}, "Ge 4p": {"electrons_per_atom": 2.9, "centre_eV": -3.16, "lower_mark_eV": -6.3, "upper_mark_eV": -0.5}}, "states_at_the_fermi_level_per_eV_per_atom": 0.54, "mean_states_per_eV_per_atom_in_ranges_from_the_fermi_level": {"−1.5 to 0 eV": 0.68, "−0.3 to 0 eV": 0.69, "0 to 0.3 eV": 0.49, "0 to 1.5 eV": 0.38}, "shares_at_the_fermi_level_percent": {"Rh 4d": 33, "Ge 4p": 32, "La 5d": 24, "La 4f": 3, "Ge 4s": 2, "the rest": 6}, "states_at_the_fermi_level_per_eV_per_atom_of_its_element": {"La 5d": 0.64, "La 4f": 0.084, "Rh 4d": 0.59, "Zn 3d": 0.017, "Ge 4s": 0.027, "Ge 4p": 0.44}}, "structure": {"cell": {"a": 4.319, "c": 10.136}, "sites": [["La", "2g", 0, 0.5, 0.2544], ["Rh", "1a", 0, 0, 0], ["Rh", "2g", 0, 0.5, 0.6206], ["Zn", "1b", 0.5, 0.5, 0], ["Ge", "1c", 0.5, 0.5, 0.5], ["Ge", "1d", 0, 0, 0.5], ["Ge", "2g", 0, 0.5, 0.8637]], "relaxed_in": "r²SCAN", "starting_structure": "a calculated one from the Alexandria database"}, "ground_state": {"method": "r²SCAN", "program": "our DFT code", "energy_above_hull_meV_per_atom": 45, "magnetic_order": "none"}, "notes_on_the_results": {"notes": ["Within 1.5 eV of the Fermi level the density of states, per eV and atom and averaged over about 0.1 eV, is highest (0.79) at −0.35 eV. It stays above half of that from −2.48 to +0.53 eV, which reaches beyond those 1.5 eV. Within 1.5 eV of the Fermi level it is lowest (0.31) at +0.70 eV."]}, "run_times": {"this_property": ["Our DFT code, r²SCAN single point with density of states (10 atoms, 256 k-points, 1,575-point k-mesh for the density of states): 38 s on 16 vCPUs (AMD EPYC)."]}}